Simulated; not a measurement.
{"formula": "Sc4Sn3", "space_group": "I-43d", "property": "orbital make-up of the electronic states", "method": {"name": "r²SCAN, with Löwdin's projections of the states", "program": "our DFT code", "known_error": "In our tests on 61 crystals, our DFT code and VASP agreed within 0.05 eV on a centre and 1 point on a share nine times in ten, but another choice of orbitals often changes a share by 10 to 60% of itself, and typically moves a centre by 0.1 eV, or by 0.3 for an early metal's d and 0.7 for a metal's p."}, "notes": ["Our DFT code projects the states on free atoms' orbitals, made orthogonal by Löwdin's method, and our own script averages over energy, so counts and shares are approximate.", "A shell's centre is the mean energy of the middle 80% of its filled states, over all its element's atoms, and its marks are the means around their 10% and 90% points. Its count includes its share of the bonds, so a formally empty shell has one too.", "Energies are from the Fermi level, and states are counted down to −17 eV. A shell may have gaps between its marks, so its centre is a mean and needn't be a level. Weight in a distant band can pull a mark far out, and the centre too.", "Densities of states are of both spins, and are converged to about 5%, except beside narrow peaks and in dips. Those at the Fermi level are averaged over about 0.1 eV, so beside a steep edge they take in its tail.", "The rest of the states lies in shells that aren't named, such as most elements' outer s, or in no orbital, as between the atoms. Most metals' empty p shells aren't projected on, so their neighbours' counts and shares take in part of that weight.", "The d shell of Sc is wide enough to take in part of the neighbours' states, so its weight in the filled states and at the Fermi level can be too high.", "These states are calculated without spin–orbit coupling, which would split Sn 5p."], "caution": "Some of these results are doubtful; see the notes after them.", "structure": {"cell": {"a": 8.749}, "sites": [["Sc", "16c", 0.0735, 0.0735, 0.0735], ["Sn", "12a", 0.375, 0, 0.25]], "relaxed_in": "r²SCAN", "starting_structure": "a calculated one from the Alexandria database"}, "values": {"filled_shells": {"Sc 3d": {"electrons_per_atom": 1.8, "centre_eV": -1.81, "lower_mark_eV": -5.3, "upper_mark_eV": -0.7}, "Sn 5s": {"electrons_per_atom": 1.4, "centre_eV": -7.68, "lower_mark_eV": -8.7, "upper_mark_eV": -5.6}, "Sn 5p": {"electrons_per_atom": 3.4, "centre_eV": -2.33, "lower_mark_eV": -4.1, "upper_mark_eV": -1.0}}, "states_at_the_fermi_level_per_eV_per_atom": 0.18, "mean_states_per_eV_per_atom_in_ranges_from_the_fermi_level": {"−1.5 to 0 eV": 0.64, "−0.3 to 0 eV": 0.07, "0 to 0.3 eV": 1.3, "0 to 1.5 eV": 1.03}, "shares_at_the_fermi_level_percent": {"Sc 3d": 90, "Sn 5p": 3, "the rest": 7}, "states_at_the_fermi_level_per_eV_per_atom_of_its_element": {"Sc 3d": 0.28, "Sn 5s": 0.001, "Sn 5p": 0.011}}, "ground_state": {"method": "r²SCAN", "program": "our DFT code", "energy_above_hull_meV_per_atom": 13, "magnetic_order": "none"}, "notes_on_the_results": {"notes": ["Averaged over about 0.1 eV, the curve that gives the ranges' means has 0.510 at its own Fermi level, so the figures at the Fermi level depend much on how the states are smeared and sampled.", "Within 1.5 eV of the Fermi level the density of states, per eV and atom and averaged over about 0.1 eV, is highest (1.47) at +0.15 eV. It stays above half of that from +0.03 to +0.72 eV. Within 1.5 eV of the Fermi level it is lowest (0.078) at −0.15 eV.", "The remaining notes are on the crystal's structure and ground state.", "The ground state's bands, in r²SCAN, touch or overlap only slightly, and that functional can close a real gap."]}, "run_times": {"this_property": ["Our DFT code, r²SCAN single point with density of states (14 atoms, 6×6×6 k-mesh, 11×11×11 k-mesh for the density of states): 31 s on 16 vCPUs (AMD EPYC)."]}}